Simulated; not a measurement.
{"formula": "NaClO3", "space_group": "P2_13", "property": "the electronic and static permittivities, Born charges and optical vibrations at Γ", "method": {"name": "the dielectric response, starting from the crystal as relaxed in PBE0", "program": "our DFT code", "run_in": "PBE0", "as_run": ["Our DFT code calculated the response to a field and the vibrations at Γ by perturbation theory in PBE0, for the relaxed crystal. The force constants come from a coarser k-mesh than usual, and are corrected by the change that r²SCAN shows between the two."], "by_quantity": ["birefringence: PBE0, of the electrons alone, at long wavelengths; in size", "refractive index: PBE0, of the electrons alone, at long wavelengths"], "in_general": "Perturbation theory gives the electronic permittivity and, except in most magnets, the Born charges. Where it can't take the ground state's functional, another stands in. Harmonic vibrations give the ions' part. Against measurements, r²SCAN's electronic permittivity was typically 5% off (HSE06's 2%), at worst 31% high or 66% low, and the top frequency 3%. Across 120 crystals, r²SCAN's static permittivity was typically 4% off below 20, and 21% above. Our DFT code gives the electrons' response and force constants. A repeat uses VASP. Our own scripts take slopes where runs give only forces or Berry phases, impose symmetry and sum rules, find the modes, and apply Gonze and Lee's formulas."}, "notes": ["Our DFT code calculated the response to a field and the vibrations at Γ by perturbation theory in PBE0, for the relaxed crystal. The force constants come from a coarser k-mesh than usual, and are corrected by the change that r²SCAN shows between the two."], "values": {"electronic_permittivity": 2.2, "static_permittivity": 5.4, "refractive_index": 1.483, "birefringence": 0, "lowest_optical_vibration_at_Γ_in_cm⁻¹": 70, "highest_vibration_at_Γ_without_the_longitudinal_shift_in_cm⁻¹": 1041, "highest_vibration_at_Γ_with_the_longitudinal_shift_in_cm⁻¹": 1083}, "structure": {"cell": {"a": 6.618}, "sites": [["Na", "4a", 0.0687, 0.0687, 0.0687], ["Cl", "4a", 0.4173, 0.4173, 0.4173], ["O", "12b", -0.0003, 0.1951, 0.4076]], "relaxed_in": "PBE0", "starting_structure": "a measured one from the Crystallography Open Database"}, "notes_on_the_results": {"notes": ["Electronic permittivity ε∞, with the ions held: 2.20. Well below the gap and above the vibrations, the mean gives a refractive index of 1.483.", "Born charges in e, as means over directions: Na +1.16, Cl +2.26 (principal values +1.30, +2.74 and +2.74), O −1.14 (principal values −2.01, −0.75 and −0.66).", "Static permittivity, with the ions free and the cell held: 5.37. Of the 3.17 that the ions add to the mean, 1.02 comes from the vibration at 141 cm⁻¹ (kinetic energy 48% Na and 45% O), 0.60 from that at 169 cm⁻¹ (58% Na, 30% O and 11% Cl) and 0.39 from that at 80 cm⁻¹ (46% O, 29% Na and 25% Cl). The polar vibrations' mean frequency, weighted by what each adds and taken over inverse squares, is 134 cm⁻¹.", "Optical vibrations at Γ, without the longitudinal shift, run from 70 to 1041 cm⁻¹, and number 57. The lowest one's kinetic energy is 51% O, 29% Cl and 20% Na, and the highest one's 62% O and 38% Cl. With the field that a long polar wave brings, the highest frequency in any direction is 1083 cm⁻¹."]}, "run_times": {"this_calculation": ["Our DFT code, PBE0 DFPT Γ-point phonons with their ground state (20 atoms, 3×3×3 k-mesh): 21 min on 32 vCPUs (Intel Xeon).", "Our DFT code, r²SCAN DFPT Γ-point phonons with their ground state, 2 runs (20 atoms): 50 s (3×3×3 k-mesh) and 73 s (32 k-points) on 16 vCPUs (AMD EPYC).", "Our DFT code, PBE0 single point (20 atoms, 3×3×3 k-mesh): 24 s on 16 vCPUs (AMD EPYC).", "Our DFT code, PBE0 DFPT permittivity and Born charges with their ground state (20 atoms, 3×3×3 k-mesh): 94 s on 32 vCPUs (AMD EPYC).", "Together these used 12 vCPU-hours."]}}